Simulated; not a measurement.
{"formula": "Sr2Cu3ZnAs4", "space_group": "P-4m2", "property": "optical response and colour of a metal", "method": {"name": "r²SCAN", "program": "dft", "known_error": "In our tests on 21 metals, its reflectance near 633 nm missed the measured one by 4 percentage points in the median, but by 19 to 28 in copper, TiN and AuAl₂, and in an earlier test by 38 in VN."}, "notes": ["The spectrum is that of independent particles, without local fields or spin–orbit coupling. The free electrons' damping isn't calculated, but taken as 0.1 eV. The transitions between bands are smeared by 0.1 eV, and their lifetimes, which would smooth peaks and dips, are left out.", "A reflectance is a flat surface's at normal incidence, and the colour is that of its mirror reflection in daylight. They and ε are means over polarisations. The film is free-standing and has that mean ε, and the sunlight is AM1.5G. The sphere is far smaller than the wavelength, and a value for a range is a mean over photon energy. The dip is the lowest clear local minimum from 390 to 750 nm, and its place is only rough.", "r²SCAN puts the filled d bands of Cu too high, so any transitions from them begin too low, in a true metal by some tenths of an eV.", "The lowest plasmon is taken as the first energy at which ε₁ rises through zero with an ε₂ under 2, or under 5 if that zero is sharp. The strongest peak of energy loss can lie far higher. Over 8 eV ε₁ often grazes zero, so the plasmon can be many eV wide, and another zero could have counted. Its energy hasn't been tested against measurement."], "structure": {"cell": {"a": 4.326, "c": 10.204}, "sites": [["Sr", "2g", 0, 0.5, 0.2556], ["Cu", "1a", 0, 0, 0], ["Cu", "2g", 0, 0.5, 0.6214], ["Zn", "1b", 0.5, 0.5, 0], ["As", "1c", 0.5, 0.5, 0.5], ["As", "1d", 0, 0, 0.5], ["As", "2g", 0, 0.5, 0.8622]], "relaxed_in": "r²SCAN", "starting_structure": "a calculated one from the Alexandria database"}, "values": {"unscreened_plasma_energy_of_free_electrons_eV": 4.42, "least_unscreened_plasma_energy_over_polarisations_eV": 0.79, "polarisation_of_plasmon_and_onset": "across c", "lowest_plasmon_eV": 14.57, "interband_onset_eV": null, "reflectance_percent": {"450 nm": 42, "550 nm": 39, "633 nm": 34, "650 nm": 33}, "permittivity_at_633_nm": {"ε1": 9.2, "ε2": 7.3}, "dip_in_reflectance": {"wavelength_nm": 660, "reflectance_percent": 33}, "interband_ε2": {"0.5 eV": 10, "0.75 eV": 10, "1 eV": 8.1, "1.25 eV": 5.4, "1.5 eV": 5.2, "2 eV": 7.3, "3 eV": 15, "5 eV": 8.7}, "colour_CIELAB": {"L*": 68, "a*": -3, "b*": -4, "C*": 5}, "sunlight_absorbed_by_an_opaque_piece_percent": 53, "daylight_through_a_10_nm_film_percent": 37, "width_of_hyperbolic_range_eV": 1.01, "absorption_of_a_small_sphere_in_water_um2_per_um3": {"400 to 700 nm": 11, "700 to 1350 nm": 9.9}, "mean_interband_ε2_from_800_to_2500_nm": 7.8}, "ground_state": {"method": "r²SCAN", "program": "dft", "energy_above_hull_meV_per_atom": 25, "magnetic_order": "none"}, "notes_on_the_results": {"notes": ["The free electrons' plasma energy is 4.42 eV (5.4 across c and 0.8 along c). The plasmon is given for light polarised across c, where the crystal conducts best. That polarisation's ε₁ first rises through zero at 1.59 eV, but with an ε₂ of 6.2 that is too damped to count as a plasmon. The lowest zero that is sharp, or has little loss, is the plasmon at 14.57 eV.", "Up to 8 eV, the mean ε₂ of the transitions between bands has a local peak of 15 at 3.0 eV. For light polarised across c, the ε₂ of the transitions between bands is already over 1 at 0.3 eV, the lowest energy that is looked at, so no onset is given. A clear window, in which it stays under 1 just above the plasmon, is looked for only where the plasmon lies under 5 eV.", "At 633 nm, by axis, ε is 4.5 + 7.1i across c and 19 + 7.6i along c. Depending on the polarisation, it reflects 30% across c and 41% along c, a contrast of 11 points.", "Between 0.5 and 5 eV, a small sphere of it in water absorbs with its most prominent peak at 1.48 eV, where its cross-section for each volume is 17 μm² per μm³ and ε is −2.5 + 6.2i for the polarisation that absorbs most. By 5 eV that cross-section has risen further, to 57. The sphere's plasmon needs ε₁ near −3.5 and a small ε₂.", "From 0.3 eV, the lowest energy that is looked at, to 1.31 eV the crystal is hyperbolic: ε₁ is negative for one polarisation and positive for another, and in both larger in size than ε₂. The loss matters least at 0.40 eV, where ε is −157 + 56i across c and 15 + 7.3i along c. Its upper end is set by the negative ε₁, and just beyond it ε is −6.8 + 6.9i across c."]}, "run_times": {"this_property": ["r²SCAN single point with independent-particle optics (10 atoms, 294 k-points, 147-point k-mesh for the optics, 142 bands, k·p interpolation between the k-points): 91 s on 4 vCPUs (AMD EPYC)."]}}